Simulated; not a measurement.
{"series": "A free film of monoclinic (P2₁/c) Hf0.5Zr0.5O2 with (010) faces, 6 layers of cations thick, at its crystal's own lattice, with n × (O added as a peroxide) on each face of the cell", "what_changes": "the number n", "about": "These values are gathered from the members' own records, and the series may have further members that aren't given here. A pair of members is compared in the methods that have both. The methods disagree on it if two put it in opposite orders, each by more than any stated margin, and it's otherwise too close to tell if one is within that margin. Signs are counted likewise. A percentage is null where the mean size is within the margin. Agreement between methods doesn't show that they're right.", "quantities": [{"quantity": "the mean surface energy of its two faces, against free O2 at 0 K, in J/m²", "methods_and_checks": ["Single points, in VASP unless another code is named, on r²SCAN+rVV10 structures that the learned potential PET-MAD searched, at 0 K with static nuclei. One-shot HSE06 is HSE06's energy and levels on r²SCAN+rVV10's orbitals, without self-consistency. It hasn't been checked against measurements. A search with twice the effort, from another seed, found a lower form, by over 0.02 J/m², in 3 of 34 films with an ending or moved ions that keep their phase. The largest gain was 0.09 J/m², or 8% of their mean surface energy. The records give the forms so found, but a film with no such start may have missed as much."], "members": [{"member": "n = 1", "r²SCAN+rVV10": 1.584, "r²SCAN": 1.433, "PBEsol": 1.27, "LDA": 1.339, "one-shot HSE06": 1.424, "HSE06": 1.419}, {"member": "n = 2", "r²SCAN+rVV10": 1.617, "r²SCAN": 1.545, "PBEsol": 1.285, "LDA": 1.138, "one-shot HSE06": 1.641, "HSE06": 1.632}], "agreement": {"margin": 0.02, "all methods": {"on_each_member's_sign": {"agree": 2, "disagree": 0}, "on_each_pair's_order": {"agree": 0, "disagree": 1}}, "r²SCAN against r²SCAN+rVV10": {"on_each_member's_sign": {"agree": 2, "disagree": 0}, "on_each_pair's_order": {"agree": 1, "disagree": 0}, "mean_difference": -0.112, "mean_absolute_difference_as_percent_of_the_mean_size": 7.0, "mean_absolute_difference_in_changes_between_members_as_percent_of_their_mean_size": 239.4}, "PBEsol against r²SCAN+rVV10": {"on_each_member's_sign": {"agree": 2, "disagree": 0}, "on_each_pair's_order": {"agree": 0, "disagree": 0, "too_close_to_tell": 1}, "mean_difference": -0.323, "mean_absolute_difference_as_percent_of_the_mean_size": 20.2, "mean_absolute_difference_in_changes_between_members_as_percent_of_their_mean_size": 54.5}, "LDA against r²SCAN+rVV10": {"on_each_member's_sign": {"agree": 2, "disagree": 0}, "on_each_pair's_order": {"agree": 0, "disagree": 1}, "mean_difference": -0.362, "mean_absolute_difference_as_percent_of_the_mean_size": 22.6, "mean_absolute_difference_in_changes_between_members_as_percent_of_their_mean_size": 709.1}, "one-shot HSE06 against r²SCAN+rVV10": {"on_each_member's_sign": {"agree": 2, "disagree": 0}, "on_each_pair's_order": {"agree": 1, "disagree": 0}, "mean_difference": -0.068, "mean_absolute_difference_as_percent_of_the_mean_size": 5.7, "mean_absolute_difference_in_changes_between_members_as_percent_of_their_mean_size": 557.6}, "HSE06 against r²SCAN+rVV10": {"on_each_member's_sign": {"agree": 2, "disagree": 0}, "on_each_pair's_order": {"agree": 1, "disagree": 0}, "mean_difference": -0.075, "mean_absolute_difference_as_percent_of_the_mean_size": 5.6, "mean_absolute_difference_in_changes_between_members_as_percent_of_their_mean_size": 545.5}}}, {"quantity": "the film's energy over the compound's usual crystal, against free O2 at 0 K, in meV per cation", "methods_and_checks": ["Single points, in VASP unless another code is named, on r²SCAN+rVV10 structures that the learned potential PET-MAD searched, at 0 K with static nuclei. One-shot HSE06 is HSE06's energy and levels on r²SCAN+rVV10's orbitals, without self-consistency. It hasn't been checked against measurements. A search with twice the effort, from another seed, found a lower form, by over 0.02 J/m², in 3 of 34 films with an ending or moved ions that keep their phase. The largest gain was 0.09 J/m², or 8% of their mean surface energy. The records give the forms so found, but a film with no such start may have missed as much."], "members": [{"member": "n = 1", "r²SCAN+rVV10": 437.6, "r²SCAN": 396.0, "PBEsol": 350.8, "LDA": 369.9, "one-shot HSE06": 393.4, "HSE06": 392.0}, {"member": "n = 2", "r²SCAN+rVV10": 446.7, "r²SCAN": 426.9, "PBEsol": 355.1, "LDA": 314.4, "one-shot HSE06": 453.4, "HSE06": 451.1}], "agreement": {"margin": 3.0, "all methods": {"on_each_member's_sign": {"agree": 2, "disagree": 0}, "on_each_pair's_order": {"agree": 0, "disagree": 1}}, "r²SCAN against r²SCAN+rVV10": {"on_each_member's_sign": {"agree": 2, "disagree": 0}, "on_each_pair's_order": {"agree": 1, "disagree": 0}, "mean_difference": -30.7, "mean_absolute_difference_as_percent_of_the_mean_size": 6.9, "mean_absolute_difference_in_changes_between_members_as_percent_of_their_mean_size": 239.6}, "PBEsol against r²SCAN+rVV10": {"on_each_member's_sign": {"agree": 2, "disagree": 0}, "on_each_pair's_order": {"agree": 1, "disagree": 0}, "mean_difference": -89.2, "mean_absolute_difference_as_percent_of_the_mean_size": 20.2, "mean_absolute_difference_in_changes_between_members_as_percent_of_their_mean_size": 52.7}, "LDA against r²SCAN+rVV10": {"on_each_member's_sign": {"agree": 2, "disagree": 0}, "on_each_pair's_order": {"agree": 0, "disagree": 1}, "mean_difference": -100.0, "mean_absolute_difference_as_percent_of_the_mean_size": 22.6, "mean_absolute_difference_in_changes_between_members_as_percent_of_their_mean_size": 709.9}, "one-shot HSE06 against r²SCAN+rVV10": {"on_each_member's_sign": {"agree": 2, "disagree": 0}, "on_each_pair's_order": {"agree": 1, "disagree": 0}, "mean_difference": -18.8, "mean_absolute_difference_as_percent_of_the_mean_size": 5.8, "mean_absolute_difference_in_changes_between_members_as_percent_of_their_mean_size": 559.3}, "HSE06 against r²SCAN+rVV10": {"on_each_member's_sign": {"agree": 2, "disagree": 0}, "on_each_pair's_order": {"agree": 1, "disagree": 0}, "mean_difference": -20.6, "mean_absolute_difference_as_percent_of_the_mean_size": 5.7, "mean_absolute_difference_in_changes_between_members_as_percent_of_their_mean_size": 549.5}}}, {"quantity": "the film's gap, in eV", "methods_and_checks": ["Single points, in VASP unless another code is named, on r²SCAN+rVV10 structures that the learned potential PET-MAD searched, at 0 K with static nuclei. One-shot HSE06 is HSE06's energy and levels on r²SCAN+rVV10's orbitals, without self-consistency. The crystals' ionisation energies in HSE06, one-shot or self-consistent, against 9 from photoemission on oxides and GaN: 7% off on average (our mark is 10%), and 3 are too large in size; the changes between them are 71% off (mark 50%), and 24 of 27 go the right way. This missed our marks. A search with twice the effort, from another seed, found a lower form, by over 0.02 J/m², in 3 of 34 films with an ending or moved ions that keep their phase. The largest gain was 0.09 J/m², or 8% of their mean surface energy. The records give the forms so found, but a film with no such start may have missed as much. One-shot gaps are wider than self-consistent ones by 10% in TiO2, 32% in CeO2, and within 5% of them in our other compounds that had both."], "members": [{"member": "n = 1", "r²SCAN+rVV10": 3.95, "one-shot HSE06": 5.32, "HSE06": 5.21}, {"member": "n = 2", "r²SCAN+rVV10": 3.63, "one-shot HSE06": 5.01, "HSE06": 4.87}], "agreement": {"margin": 0.05, "all methods": {"on_each_member's_sign": {"agree": 2, "disagree": 0}, "on_each_pair's_order": {"agree": 1, "disagree": 0}}, "one-shot HSE06 against r²SCAN+rVV10": {"on_each_member's_sign": {"agree": 2, "disagree": 0}, "on_each_pair's_order": {"agree": 1, "disagree": 0}, "mean_difference": 1.38, "mean_absolute_difference_as_percent_of_the_mean_size": 36.3, "mean_absolute_difference_in_changes_between_members_as_percent_of_their_mean_size": 3.1}, "HSE06 against r²SCAN+rVV10": {"on_each_member's_sign": {"agree": 2, "disagree": 0}, "on_each_pair's_order": {"agree": 1, "disagree": 0}, "mean_difference": 1.25, "mean_absolute_difference_as_percent_of_the_mean_size": 33.0, "mean_absolute_difference_in_changes_between_members_as_percent_of_their_mean_size": 6.2}}}, {"quantity": "the crystal's ionisation energy through the film's faces, as their mean, in eV", "methods_and_checks": ["Single points, in VASP unless another code is named, on r²SCAN+rVV10 structures that the learned potential PET-MAD searched, at 0 K with static nuclei. One-shot HSE06 is HSE06's energy and levels on r²SCAN+rVV10's orbitals, without self-consistency. The crystals' ionisation energies in HSE06, one-shot or self-consistent, against 9 from photoemission on oxides and GaN: 7% off on average (our mark is 10%), and 3 are too large in size; the changes between them are 71% off (mark 50%), and 24 of 27 go the right way. This missed our marks. A search with twice the effort, from another seed, found a lower form, by over 0.02 J/m², in 3 of 34 films with an ending or moved ions that keep their phase. The largest gain was 0.09 J/m², or 8% of their mean surface energy. The records give the forms so found, but a film with no such start may have missed as much. One-shot gaps are wider than self-consistent ones by 10% in TiO2, 32% in CeO2, and within 5% of them in our other compounds that had both."], "members": [{"member": "n = 1", "r²SCAN+rVV10": 8.12, "one-shot HSE06": 8.85, "HSE06": 8.89}, {"member": "n = 2", "r²SCAN+rVV10": 8.18, "one-shot HSE06": 8.91, "HSE06": 8.97}], "agreement": {"margin": 0.05, "all methods": {"on_each_member's_sign": {"agree": 2, "disagree": 0}, "on_each_pair's_order": {"agree": 1, "disagree": 0}}, "one-shot HSE06 against r²SCAN+rVV10": {"on_each_member's_sign": {"agree": 2, "disagree": 0}, "on_each_pair's_order": {"agree": 1, "disagree": 0}, "mean_difference": 0.73, "mean_absolute_difference_as_percent_of_the_mean_size": 9.0, "mean_absolute_difference_in_changes_between_members_as_percent_of_their_mean_size": 0.0}, "HSE06 against r²SCAN+rVV10": {"on_each_member's_sign": {"agree": 2, "disagree": 0}, "on_each_pair's_order": {"agree": 1, "disagree": 0}, "mean_difference": 0.78, "mean_absolute_difference_as_percent_of_the_mean_size": 9.6, "mean_absolute_difference_in_changes_between_members_as_percent_of_their_mean_size": 33.3}}}, {"quantity": "the energy of the change from the bare film, against free O2 at 0 K, in eV for each (O added as a peroxide)", "methods_and_checks": ["Single points, in VASP unless another code is named, on r²SCAN+rVV10 structures that the learned potential PET-MAD searched, at 0 K with static nuclei. One-shot HSE06 is HSE06's energy and levels on r²SCAN+rVV10's orbitals, without self-consistency. It hasn't been checked against measurements. A search with twice the effort, from another seed, found a lower form, by over 0.02 J/m², in 3 of 34 films with an ending or moved ions that keep their phase. The largest gain was 0.09 J/m², or 8% of their mean surface energy. The records give the forms so found, but a film with no such start may have missed as much."], "members": [{"member": "n = 1", "r²SCAN+rVV10": -0.173, "r²SCAN": -0.052, "PBEsol": -0.209, "LDA": -0.512, "one-shot HSE06": 0.113, "HSE06": 0.106}, {"member": "n = 2", "r²SCAN+rVV10": -0.059, "r²SCAN": 0.067, "PBEsol": -0.092, "LDA": -0.422, "one-shot HSE06": 0.236, "HSE06": 0.23}], "agreement": {"margin": 0.03, "all methods": {"on_each_member's_sign": {"agree": 0, "disagree": 2}, "on_each_pair's_order": {"agree": 1, "disagree": 0}}, "r²SCAN against r²SCAN+rVV10": {"on_each_member's_sign": {"agree": 1, "disagree": 1}, "on_each_pair's_order": {"agree": 1, "disagree": 0}, "mean_difference": 0.123, "mean_absolute_difference_as_percent_of_the_mean_size": 106.5, "mean_absolute_difference_in_changes_between_members_as_percent_of_their_mean_size": 4.4}, "PBEsol against r²SCAN+rVV10": {"on_each_member's_sign": {"agree": 2, "disagree": 0}, "on_each_pair's_order": {"agree": 1, "disagree": 0}, "mean_difference": -0.0345, "mean_absolute_difference_as_percent_of_the_mean_size": 29.7, "mean_absolute_difference_in_changes_between_members_as_percent_of_their_mean_size": 2.6}, "LDA against r²SCAN+rVV10": {"on_each_member's_sign": {"agree": 2, "disagree": 0}, "on_each_pair's_order": {"agree": 1, "disagree": 0}, "mean_difference": -0.351, "mean_absolute_difference_as_percent_of_the_mean_size": 302.6, "mean_absolute_difference_in_changes_between_members_as_percent_of_their_mean_size": 21.1}, "one-shot HSE06 against r²SCAN+rVV10": {"on_each_member's_sign": {"agree": 0, "disagree": 2}, "on_each_pair's_order": {"agree": 1, "disagree": 0}, "mean_difference": 0.29, "mean_absolute_difference_as_percent_of_the_mean_size": 250.4, "mean_absolute_difference_in_changes_between_members_as_percent_of_their_mean_size": 7.9}, "HSE06 against r²SCAN+rVV10": {"on_each_member's_sign": {"agree": 0, "disagree": 2}, "on_each_pair's_order": {"agree": 1, "disagree": 0}, "mean_difference": 0.284, "mean_absolute_difference_as_percent_of_the_mean_size": 244.8, "mean_absolute_difference_in_changes_between_members_as_percent_of_their_mean_size": 8.8}}}, {"quantity": "the mean surface stress, in N/m", "methods_and_checks": ["Single points, in VASP unless another code is named, on r²SCAN+rVV10 structures that the learned potential PET-MAD searched, at 0 K with static nuclei. One-shot HSE06 is HSE06's energy and levels on r²SCAN+rVV10's orbitals, without self-consistency. It hasn't been checked against measurements. A search with twice the effort, from another seed, found a lower form, by over 0.02 J/m², in 3 of 34 films with an ending or moved ions that keep their phase. The largest gain was 0.09 J/m², or 8% of their mean surface energy. The records give the forms so found, but a film with no such start may have missed as much."], "members": [{"member": "n = 1", "r²SCAN+rVV10": 2.85}, {"member": "n = 2", "r²SCAN+rVV10": 1.93}]}]}